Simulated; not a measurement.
{"formula": "Ru5AlGe4", "space_group": "P4/mmm", "property": "plasma frequency and Fermi velocity", "method": {"name": "r²SCAN", "program": "Our DFT code and BoltzTraP2 26.3.1", "known_error": "In our tests on 28 metals, its plasma frequencies missed the measured ones by 13% in the median and were mostly too high, most of all in the magnets Fe and FeSn, at 1.7 and 2.6 times the measured."}, "notes": ["The sums over the Fermi surface are at 300 K, without spin–orbit coupling. The plasma frequency is Drude's, unscreened. All electrons are taken to have one mean free path λ, which isn't calculated. Correlations that make electrons heavier are left out."], "caution": "Some of these results are doubtful; see the notes after them.", "structure": {"cell": {"a": 3.002, "c": 14.986}, "sites": [["Ru", "1a", 0, 0, 0], ["Ru", "2g", 0, 0, 0.1997], ["Ru", "2g", 0, 0, 0.3977], ["Al", "1d", 0.5, 0.5, 0.5], ["Ge", "2h", 0.5, 0.5, 0.1013], ["Ge", "2h", 0.5, 0.5, 0.3048]], "relaxed_in": "r²SCAN", "starting_structure": "a calculated one from the Alexandria database"}, "values": {"plasma_frequency_eV": 5.79, "rms_fermi_velocity_1e5_m_per_s": 9.08, "resistivity_times_mean_free_path_1e-16_ohm_m2": 13.7, "lowest_plasma_frequency_eV": 4.7, "highest_plasma_frequency_eV": 6.27, "resistivity_times_mean_free_path_along_best_axis_1e-16_ohm_m2": 11.9, "resistivity_times_mean_free_path_along_worst_axis_1e-16_ohm_m2": 20.1}, "ground_state": {"method": "r²SCAN", "program": "our DFT code", "energy_above_hull_meV_per_atom": 24, "magnetic_order": "none"}, "repeats": [{"of": "a sum over the Fermi surface", "report": ["Fermi surface at 300 K, on the structure that our DFT code relaxed, by BoltzTraP2 on VASP's bands in r²SCAN without spin–orbit coupling.", "The plasma frequency is 6.26 eV in the ab plane and 4.69 along c, with a root mean square of 5.79. The root-mean-square velocity is 9.07 × 10⁵ m/s. On its own k-mesh and at 300 K, this sum has 0.21 states per eV and atom at the Fermi level.", "With one mean free path for all electrons, the resistivity times that path is 11.9 × 10⁻¹⁶ Ω m² in the ab plane and 20.1 along c, with a harmonic mean of 13.8.", "Each run chooses its own uniform k-mesh, which here has 192,000 points, so part of any difference from another run may be the mesh's.", "A check of the slopes at some points suggests that the interpolation makes the plasma frequency about 3% too low."], "run_times": {"this_calculation": ["BoltzTraP2, band interpolation and Boltzmann transport, 5 runs (10 atoms): from 10 s (10 bands, 156 irreducible k-points) to 48 s (10 bands, 2,480 irreducible k-points) on 4 vCPUs (AMD EPYC), summing to 1.8 min.", "BoltzTraP2, band interpolation and Boltzmann transport, 2 runs (10 atoms, 10 bands): 3.8 min (6,446 irreducible k-points) and 14 min (13,448 irreducible k-points) on 32 vCPUs."]}}], "notes_on_the_results": {"notes": ["The plasma frequency is 6.27 eV in the ab plane and 4.70 along c, with a root mean square of 5.79. On their own k-mesh, these sums have 0.21 states per eV and atom at the Fermi level.", "The resistivity times λ is 11.9 × 10⁻¹⁶ Ω m² in the ab plane and 20.1 along c, with a harmonic mean of 13.7.", "A check of the slopes at some points suggests that the interpolation makes the plasma frequency about 4% too low."]}, "run_times": {"this_property": ["Our DFT code, r²SCAN single point with band energies (10 atoms, 324 k-points, bands at 70 k-points): 16 s on 4 vCPUs (AMD EPYC).", "Our DFT code, r²SCAN single point with band energies, 26 runs (10 atoms, 324 k-points): from 8 s (bands at 156 k-points) to 34 s (bands at 1,345 k-points) on 16 vCPUs (AMD EPYC), summing to 8.7 min.", "BoltzTraP2, band interpolation and Boltzmann transport, 5 runs (10 atoms): from 10 s (9 bands, 70 irreducible k-points) to 57 s (10 bands, 2,480 irreducible k-points) on 4 vCPUs, summing to 2.0 min.", "BoltzTraP2, band interpolation and Boltzmann transport, 2 runs (10 atoms, 10 bands): 4.5 min (6,446 irreducible k-points) and 15 min (13,448 irreducible k-points) on 32 vCPUs.", "Together these used 13 vCPU-hours."]}}